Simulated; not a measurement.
{"formula": "SiAs2Te4", "space_group": "R-3m", "property": "electric field gradients and quadrupole couplings", "method": {"name": "r²SCAN+rVV10", "program": "dft", "known_error": "In our tests on 74 crystals, 83 quadrupole couplings of various elements lay typically 10% from the measured ones, and within 25% four times in five, though small ones can be far off."}, "notes": ["The gradients are for atoms at rest. Vzz is the tensor's principal value of largest size. A coupling is the size of eQVzz/h, for the isotope's tabulated quadrupole moment Q (Stone, IAEA, INDC(NDS)-0833, 2021). A site's number counts its element's sites in the structure's order.", "Spin–orbit coupling is left out, which can move the gradients at and beside Te. In our tests it moved some heavy elements' by next to nothing, and Bi's in Bi₂Se₃ by over half."], "caution": "The crystal's structure or ground state is in some doubt; see the notes after the results.", "values": {"sites": {"Si": {"Vzz_1e21_V_per_m2": 0.4, "asymmetry": 0.0}, "As": {"Vzz_1e21_V_per_m2": 0.91, "asymmetry": 0.0, "Vzz_axis": "along c", "isotope": "75As", "quadrupole_coupling_size_MHz": 6.84, "highest_NQR_line_MHz": 3.42}, "Te1": {"Vzz_1e21_V_per_m2": -6.1, "asymmetry": 0.0}, "Te2": {"Vzz_1e21_V_per_m2": 5.02, "asymmetry": 0.0}}}, "structure": {"cell": {"a": 4.058, "c": 39.458}, "sites": [["Si", "3a", 0, 0, 0], ["As", "6c", 0, 0, 0.4227], ["Te", "6c", 0, 0, 0.1294], ["Te", "6c", 0, 0, 0.2918]], "relaxed_in": "r²SCAN+rVV10", "starting_structure": "a calculated one from the Alexandria database"}, "ground_state": {"method": "r²SCAN+rVV10", "program": "dft", "energy_above_hull_meV_per_atom": 113, "magnetic_order": "none"}, "notes_on_the_results": {"notes": ["By Löwdin's projections, As's p orbital along the axis of Vzz holds 1.01 electrons, and the two across it 1.02 each on average. These counts move charge from anions to cations, so they compare only between sites with like neighbours, and to about 0.03 electron. In our tests an imbalance of under 0.2 electron followed the gradient poorly.", "The remaining notes are on the crystal's structure and ground state.", "The ground state's bands, in r²SCAN+rVV10, touch or overlap only slightly, and that functional can close a real gap."]}, "run_times": {"this_property": ["r²SCAN+rVV10 single point with electric field gradients (7 atoms, 256 k-points): 11 s on 4 vCPUs (AMD EPYC).", "r²SCAN+rVV10 single point (7 atoms, 256 k-points): 13 s on 4 vCPUs (AMD EPYC).", "Together these used 96 vCPU-seconds."]}}